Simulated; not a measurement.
{"formula": "Hf3Co2Zn3", "space_group": "P-62m", "property": "Bader charges", "method": {"name": "r²SCAN, with Bader's analysis of the density", "program": "our DFT code", "known_error": "In our tests on over 100 crystals, our DFT code's and VASP's mean charges of an element differed by 0.01 e in the median, and by about 0.3 e at most, in perchlorates, where our DFT code's match a calculation with all the electrons."}, "notes": ["A Bader charge is not an oxidation state: in a salt it's usually smaller, and in an alloy it also counts how the atoms share the space.", "Our own script averages the atoms' charges, and gives any maximum of the density on a bond between two like atoms of a non-metal or metalloid to those atoms.", "Electrons between the atoms, as in an electride, count as an atom's unless the density has a maximum there.", "The values leave out spin–orbit coupling.", "The remaining notes are on the crystal's structure and ground state.", "r²SCAN puts the magnetic metals Cr, Fe and Co too low in energy beside many of their compounds, so one that has been made can seem unstable, most of all where that element is among its competing phases.", "r²SCAN can give a metal moments that are too large, or that the real one lacks, and can choose the wrong order."], "values": {"mean_charges_e": {"Hf": 1.42, "Co": -1.38, "Zn": -0.5}, "mean_basin_volumes_Å3": {"Hf": 14.4, "Co": 16.6, "Zn": 17.6}}, "structure": {"cell": {"a": 6.844, "c": 3.185}, "sites": [["Hf", "3f", 0.4229, 0, 0], ["Co", "2d", "1/3", "2/3", 0.5], ["Zn", "3g", 0.7733, 0, 0.5]], "relaxed_in": "r²SCAN", "starting_structure": "a calculated one from the Alexandria database"}, "ground_state": {"method": "r²SCAN", "program": "our DFT code", "energy_above_hull_meV_per_atom": 55, "magnetic_order": "antiferromagnetic"}, "run_times": {"this_property": ["Our DFT code, r²SCAN single point with Bader charges (8 atoms, 1,024 k-points, spin-polarised): 1.9 min on 16 vCPUs (AMD EPYC)."]}}